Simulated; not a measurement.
{"formula": "Ag2Cr3TaS8", "space_group": "R-3m", "property": "effective masses", "method": {"name": "r²SCAN without spin–orbit coupling or phonons, as the bare bands' conductivity masses, averaged over each edge's carriers at 300 K", "program": "The DFT code and BoltzTraP2 26.3.1", "known_error": "We have no test on magnets, whose masses depend strongly on the functional."}, "notes": ["A carrier's mass is the harmonic mean over directions.", "The distance to the next band is the least at one k-point, among the states within 0.1 eV of the edge.", "Spin–orbit coupling on its heavy atoms can change the masses markedly.", "The moments are held in their order, which a real crystal may have lost at 300 K. Another order, even of nearly the same energy, can halve or double a heavy mass.", "The remaining notes are on the crystal's structure and ground state.", "r²SCAN can choose the wrong magnetic order, or give one to a crystal that really has none."], "caution": "Some of these results are doubtful; see the notes after them.", "structure": {"cell": {"a": 7.308, "c": 17.527}, "sites": [["Ag", "6c", 0, 0, 0.3724], ["Cr", "9d", 0.5, 0, 0.5], ["Ta", "3a", 0, 0, 0], ["S", "6c", 0, 0, 0.2337], ["S", "18h", 0.151, 0.849, 0.088]], "relaxed_in": "r²SCAN", "starting_structure": "a calculated one from the Materials Project"}, "values": {"electron_mass_mₑ": 0.43, "electron_masses_by_direction_mₑ": {"in the ab plane": 0.34, "along c": 0.91}, "electron_density_of_states_mass_mₑ": 0.41, "effective_density_of_conduction_states_at_300_K_per_cm3": 6.5e+18, "distance_to_the_next_conduction_band_of_its_spin_eV": 0.08, "hole_mass_mₑ": 0.46, "hole_masses_by_direction_mₑ": {"in the ab plane": 0.75, "along c": 0.26}, "hole_density_of_states_mass_mₑ": 0.46, "effective_density_of_valence_states_at_300_K_per_cm3": 7.9e+18, "distance_to_the_next_valence_band_of_its_spin_eV": 0.2}, "ground_state": {"method": "r²SCAN", "program": "dft", "energy_above_hull_meV_per_atom": 3, "magnetic_order": "antiferromagnetic"}, "notes_on_the_results": {"notes": ["The gap of these bands, 0.26 eV, is well under HSE06's, 0.67, but HSE06 can overstate the gaps of such compounds, so either may be the nearer.", "The real crystal may be a metal, without these band edges.", "The magnetic cell is twice as large as the crystal's primitive cell. That folds the bands, so the next band can be the same one, brought from another wavevector.", "The remaining notes are on the crystal's structure and ground state.", "The ground state's band edges weren't searched for again with spin–orbit coupling, so its gap with that may be too wide.", "Calculated moments can open a gap as narrow as this crystal's in one that is really a metal, as r²SCAN's do in TaSe₂, though a real gap may also be wider."]}, "run_times": {"this_property": ["r²SCAN single point with band energies, 6 runs (28 atoms, 98 k-points, spin-polarised): from 36 s (bands at 16 k-points) to 2.3 min (bands at 320 k-points) on 16 vCPUs (AMD EPYC), summing to 9.1 min.", "BoltzTraP2, band interpolation and Boltzmann transport (28 atoms, 14 bands, 401 irreducible k-points): 8 s on 4 vCPUs (Intel Xeon).", "Together these used 2.4 vCPU-hours."]}}